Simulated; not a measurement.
{"formula": "Rh2SnSb", "space_group": "Pmc2_1", "property": "plasma frequency and Fermi velocity", "method": {"name": "r²SCAN", "program": "The DFT code and BoltzTraP2 26.3.1", "known_error": "In our tests on 28 metals, its plasma frequencies missed the measured ones by 13% in the median and were mostly too high, most of all in the magnets Fe and FeSn, at 1.7 and 2.6 times the measured."}, "notes": ["BoltzTraP2 interpolated the bands from 236 irreducible k-points. The sums over the Fermi surface are at 300 K, without spin–orbit coupling. The plasma frequency is Drude's, unscreened. All electrons are taken to have one mean free path λ, which isn't calculated. Correlations that make electrons heavier are left out."], "structure": {"cell": {"a": 3.878, "b": 6.554, "c": 5.837}, "sites": [["Rh", "2a", 0, 0.0453, 0], ["Rh", "2b", 0.5, 0.4545, 0.0117], ["Sn", "2a", 0, 0.3392, 0.3052], ["Sb", "2b", 0.5, 0.1669, 0.703]], "relaxed_in": "r²SCAN", "starting_structure": "a calculated one from the Open Quantum Materials Database"}, "values": {"plasma_frequency_eV": 3.51, "rms_fermi_velocity_1e5_m_per_s": 7.2, "resistivity_times_mean_free_path_1e-16_ohm_m2": 29.4, "lowest_plasma_frequency_eV": 2.65, "highest_plasma_frequency_eV": 4.69, "resistivity_times_mean_free_path_along_best_axis_1e-16_ohm_m2": 16.7, "resistivity_times_mean_free_path_along_worst_axis_1e-16_ohm_m2": 55.1}, "ground_state": {"method": "r²SCAN", "program": "dft", "energy_above_hull_meV_per_atom": 0, "magnetic_order": "none"}, "notes_on_the_results": {"notes": ["The plasma frequency is 4.69 eV along a, 2.81 along b and 2.65 along c, with a root mean square of 3.51. On their own k-mesh, these sums have 0.17 states per eV and atom at the Fermi level.", "The resistivity times λ is 16.7 × 10⁻¹⁶ Ω m² along a, 42.1 along b and 55.1 along c, with a harmonic mean of 29.4."]}, "run_times": {"this_property": ["r²SCAN single point with band energies (8 atoms, 300 k-points, bands at 96 k-points): 44 s on 4 vCPUs (Intel Xeon).", "r²SCAN single point with band energies, 2 runs (8 atoms, 300 k-points): 15 s (bands at 236 k-points) and 20 s (bands at 320 k-points) on 16 vCPUs (AMD EPYC).", "BoltzTraP2, band interpolation and Boltzmann transport, 2 runs (8 atoms, 5 bands): 4 s (236 irreducible k-points) and 5 s (96 irreducible k-points) on 4 vCPUs (Intel Xeon).", "Together these used 13 vCPU-minutes."]}}